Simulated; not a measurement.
{"formula": "C19H12O2S2", "space_group": "C2/c", "property": "Bader charges", "method": {"name": "r²SCAN+rVV10, with Bader's analysis of the density", "program": "our DFT code", "known_error": "In our tests on over 100 crystals, our DFT code's and VASP's mean charges of an element differed by 0.01 e in the median, and by about 0.3 e at most, in perchlorates, where our DFT code's match a calculation with all the electrons."}, "notes": ["Sites are numbered by element in the order of the structure's list, and are given only where an element's atoms differ by 0.05 e or more.", "A Bader charge is not an oxidation state: in a salt it's usually smaller, and in an alloy it also counts how the atoms share the space.", "Our own script averages the atoms' charges, and gives any maximum of the density on a bond between two like atoms of a non-metal or metalloid to those atoms.", "The remaining notes are on the crystal's structure and ground state.", "In a crystal of molecules, the gap in r²SCAN+rVV10 was typically 35 to 45% narrower than by G₀W₀ in our tests."], "values": {"mean_charges_e": {"C": 0.04, "H": 0.08, "O": -1.21, "S": 0.33}, "charges_of_unlike_sites_e": {"C1": 0.03, "C2": 0.01, "C3": -0.28, "C4": -0.03, "C5": -0.21, "C6": 0.96, "C7": -0.03, "C8": 0.0, "C9": -0.02, "C10": -0.01, "H1": 0.04, "H2": 0.06, "H3": 0.15, "H4": 0.08, "H5": 0.06, "H6": 0.07}, "mean_basin_volumes_Å3": {"C": 10.2, "H": 6.1, "O": 17.2, "S": 23.4}}, "structure": {"cell": {"a": 11.782, "b": 11.333, "c": 11.109, "beta": 109.02}, "sites": [["C", "4e", 0, 0.1772, 0.25], ["C", "8f", 0.0362, 0.2497, 0.1548], ["C", "8f", 0.0454, 0.2761, 0.4601], ["C", "8f", 0.1255, 0.0604, 0.9424], ["C", "8f", 0.1305, 0.3878, 0.9812], ["C", "8f", 0.1619, 0.2843, 0.1923], ["C", "8f", 0.1717, 0.124, 0.8633], ["C", "8f", 0.1772, 0.456, 0.9031], ["C", "8f", 0.202, 0.018, 0.0589], ["C", "8f", 0.2053, 0.3496, 0.1013], ["H", "8f", 0.0301, 0.0422, 0.9138], ["H", "8f", 0.0764, 0.1219, 0.3004], ["H", "8f", 0.138, 0.2473, 0.4845], ["H", "8f", 0.1144, 0.1573, 0.7723], ["H", "8f", 0.1181, 0.4884, 0.8125], ["H", "8f", 0.1682, 0.0358, 0.6203], ["O", "8f", 0.2318, 0.2591, 0.2996], ["S", "8f", 0.0208, 0.3532, 0.5806]], "relaxed_in": "r²SCAN+rVV10", "starting_structure": "a measured one from the Crystallography Open Database"}, "ground_state": {"method": "r²SCAN+rVV10", "program": "our DFT code", "energy_above_hull_meV_per_atom": 201, "magnetic_order": "none"}, "notes_on_the_results": {"notes": ["The remaining notes are on the crystal's structure and ground state.", "Its volume ends 6% smaller than in the measured structure from which it began. The calculation leaves out thermal and zero-point expansion."]}, "run_times": {"this_property": ["Our DFT code, r²SCAN+rVV10 single point with Bader charges (70 atoms, 64 k-points): 20 s on 16 vCPUs (AMD EPYC)."]}}